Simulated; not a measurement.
{"formula": "NH4B3O5", "space_group": "C2/c", "property": "lattice thermal conductivity", "of": {"temperature_K": 600}, "method": {"name": "the phonons' Boltzmann equation with three-phonon, four-phonon and isotope scattering, and wave-like tunnelling between branches, on forces from r²SCAN", "program": "The DFT code, phono3py 4.13 and FourPhonon 1.3, with our own scripts for the force constants", "known_error": "In our tests near 300 K, some in PBEsol, crystals that were too anharmonic for this method or had imaginary modes came out at 0.3 to 4 times the measured value."}, "notes": ["The crystal is taken as perfectly ordered, and any mixing of its elements on one kind of site, as in a solid solution, would usually lower the conductivity, and greatly if their masses differ widely.", "An element's sites are numbered in the order in which the structure lists them.", "Wavevectors q are in the reciprocal axes of the conventional cell.", "The remaining notes are on the crystal's structure and ground state.", "The gap in r²SCAN is typically 20 to 30% too narrow, by our tests."], "caution": "Some of these results are doubtful; see the notes after them.", "structure": {"cell": {"a": 9.799, "b": 8.806, "c": 9.233, "beta": 103.15}, "sites": [["N", "8f", 0.0842, 0.153, 0.4495], ["H", "8f", 0.0057, 0.1847, 0.5017], ["H", "8f", 0.0607, 0.0632, 0.3785], ["H", "8f", 0.1082, 0.246, 0.3913], ["H", "8f", 0.1744, 0.123, 0.5261], ["B", "8f", 0.0727, 0.4603, 0.9326], ["B", "8f", 0.1777, 0.2463, 0.8192], ["B", "8f", 0.2028, 0.4976, 0.2317], ["O", "8f", 0.0818, 0.492, 0.0956], ["O", "8f", 0.0897, 0.3005, 0.9052], ["O", "8f", 0.1548, 0.4443, 0.3614], ["O", "8f", 0.1847, 0.0926, 0.8024], ["O", "8f", 0.25, 0.1552, 0.2483]], "relaxed_in": "r²SCAN", "starting_structure": "a calculated one from the Materials Project"}, "values": {"conductivity_W_per_m_K": null}, "ground_state": {"method": "r²SCAN", "program": "dft", "energy_above_hull_meV_per_atom": 0, "magnetic_order": "none"}, "notes_on_the_results": {"notes": ["The conductivity isn't settled, since the calculation gives its phonons a mean width of 36.1% of their frequencies, counting none as over 100%, which is too wide for the method, whose limit is 8%. That width may be the method's error, since the crystal has stiff bonds, with phonons up to 3470 cm⁻¹, and where such bonds swing, as in a molecular ion, this method can overstate four-phonon scattering. Without four-phonon scattering, whose calculated rates are unsure once they are so high, the mean width would be 4.0%. The fitted force constants give no imaginary phonon.", "The solution itself came to 2.87 W/(m K), as a mean over directions. That and the figures below may be far off, and count as no values. In our tests, crystals that were too anharmonic mostly came out at 0.4 to 0.9 times their measured conductivities, but CuI at 4 times. The force constants were fitted to the forces in 70 randomly displaced supercells, with Born charges found by perturbation theory with r²SCAN.", "By direction, the solution came to 2.58 W/(m K) along a, 3.10 along b and 3.17 along c, and its principal values are 2.13, 3.10 and 3.37. The lowest lies 24° from the normal to b and c.", "The heat capacity is 3.72 MJ/(m³ K). In displacements as large as classical thermal motion's, the cubic forces are 17% of the harmonic ones. The strongest bonds set that figure, which says little of a loosely held atom. Over all the modes, most of which carry little heat, the phonons' widths are on average 36.1% of their frequencies, and would be 4.0% without four-phonon scattering. Four-phonon collisions make 42% of the scattering of those that carry the heat.", "Half of the heat is carried by phonons below 76 cm⁻¹, and nine tenths below 853, in a spectrum that reaches 3470 and whose widest gap runs from 1755 to 3134. Half is carried by free paths of over 4.1 nm, in modes that hold 0.38% of the heat capacity. Half is carried by phonons that are faster than 3.9 km/s, and half by those that live longer than 0.80 ps. These medians follow whichever modes still carry the heat, so more scattering can raise them.", "By frequency, in steps of 200 cm⁻¹ from zero, the shares of the heat are 75, 1, 4, 7, 7 and 4%, with 1% above 1200. By branch, counted from the lowest at each wavevector, the first 6 carry 20, 31, 16, 1, 1 and 1%, and the other 150 together 31%.", "These are the 8 modes with the largest shares of the heat on this mesh of 90 wavevectors, each with its number of equivalent wavevectors, its frequency, speed and lifetime, and their joint share: branch 2 at q = (0, 0, 1/3), ×2, 58 cm⁻¹, 5.8 km/s, 4.1 ps, 10.5%; branch 2 at q = (1/3, 1/5, 0), ×4, 66 cm⁻¹, 4.8 km/s, 2.1 ps, 5.3%; branch 3 at q = (0, 1/5, 0), ×2, 74 cm⁻¹, 8.1 km/s, 1.8 ps, 4.5%; branch 2 at q = (0, 1/5, 0), ×2, 54 cm⁻¹, 6.7 km/s, 2.5 ps, 4.2%; branch 3 at q = (1/3, 0, 0), ×2, 82 cm⁻¹, 8.6 km/s, 0.79 ps, 4.0%; branch 1 at q = (0, 0, 1/3), ×2, 56 cm⁻¹, 4.7 km/s, 2.2 ps, 3.8%; branch 2 at q = (0, 1/5, 1/3), ×4, 77 cm⁻¹, 4.7 km/s, 1.4 ps, 3.7%; branch 1 at q = (0, 1/5, 1/3), ×4, 61 cm⁻¹, 3.9 km/s, 2.0 ps, 3.5%. The modes nearest Γ also stand for the longer waves that the mesh misses, so their shares, and those of the lowest frequencies, depend on the mesh. The four-phonon rates are sampled at random, so the lifetime and share of a mode that is scattered mostly that way can be far off.", "It would be 34% higher without four-phonon scattering, 1% higher with one isotope of each element, and the same by relaxation times, which treat every collision as resisting the flow. Tunnelling between modes gives 75% of it, or 2.2 W/(m K), which is left out of the shares of the heat above. Our own correction for the longest sound waves, which phono3py's mesh samples poorly, gives 5% of the conductivity. In grains of 100 nm, whose walls scatter every phonon, it is 2.81 W/(m K), or 98% as much. That includes 2.2 W/(m K) of tunnelling, which was calculated again with the walls' scattering added to the modes' widths. Of the heat in those grains, tunnelling aside, half is carried below 81 cm⁻¹ and nine tenths below 873, and the lowest three branches carry 64%. With tunnelling, the conductivity within such a grain is 2.52 W/(m K) along a, 3.07 along b and 3.07 along c. Tunnelling isn't calculated again for the mean values without four-phonon scattering and with one isotope of each element, but is held at 2.2 W/(m K).", "By the fitted force constants, the lowest optical mode at Γ is 113 cm⁻¹, with 92% of its kinetic energy on O (60% on O2 and 18% on O1); and the lowest mode of the waves that double the cell, at q = (1/2, 1/2, 0), is 54 cm⁻¹, with 64% of its kinetic energy on O (14% on O5 and 14% on O1) and 24% on B. A mode can be low because its atoms are heavy, so these shares needn't show which atom is held most loosely.", "At 600 K its phonons are strongly damped. Heat then also shifts their frequencies, which is left out, and can change the value by a third or more. The widths and the four-phonon share may be too high, and the conductivity too low, since the crystal has stiff bonds, with phonons up to 3470 cm⁻¹, and where such bonds swing, as in a molecular ion, this method can overstate four-phonon scattering. Hydrogen's zero-point motion is large, and its effect on the force constants is left out. In our test, r²SCAN gave LiH 1.5 times its measured conductivity, and NaH 3 times a pressed pellet's.", "A separate calculation of its harmonic spectrum, by frozen waves, found no imaginary mode at its own wavevectors."]}, "run_times": {"this_property": ["Drawing of randomly displaced supercells: 11 s on 4 vCPUs (AMD EPYC).", "r²SCAN single point, 74 runs: from 7 s (208 atoms, 2 k-points) to 1.7 min (260 atoms, 4 k-points) on 16 vCPUs, summing to 23 min.", "r²SCAN DFPT permittivity and Born charges with their ground state (52 atoms, 30 k-points, further k-points of its own for the field's response): 25 s on 16 vCPUs (Intel Xeon).", "phono3py and FourPhonon, phonon Boltzmann transport with three-phonon scattering and randomly sampled four-phonon processes, after a fit of force constants to given forces (52 atoms, 90 three-phonon q-points): 36 min on 16 vCPUs (AMD EPYC).", "Together these used 16 vCPU-hours."]}}